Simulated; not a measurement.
{"formula": "Na6AtBr5", "space_group": "C2/m", "property": "band gap", "method": {"name": "HSE06, without phonons or spin–orbit coupling, but for the values that name the coupling", "program": "dft", "known_error": "We have no test against measurement on compounds of At, and in our tests on ten ionic halides to which it gave 4 to 6 eV, HSE06 was 1.1 to 2.6 eV narrower than the measured band gap."}, "notes": ["The change that spin–orbit coupling makes to the gap is from HSE06 made self-consistent with it.", "Coordinates of k are in the reciprocal axes of the conventional cell.", "The remaining notes are on the crystal's structure and ground state.", "Nearly all the compounds of At from which the hull is built are copies of like elements' compounds, so a missing competing phase is likelier than usual.", "Spin–orbit coupling, left out unless a result names it, is strong in At. In our r²SCAN tests it raised four astatides' formation energies by 0.2 eV per At atom, lowered KAtF₄'s by as much, and narrowed the astatides' gaps by up to 0.9 eV."], "values": {"band_gap_eV": 4.54, "gap_type": "direct", "valence_top_at": "Γ", "conduction_bottom_at": "Γ", "least_direct_gap_eV": 4.54, "band_gap_with_spin_orbit_eV": 3.92, "least_direct_gap_with_spin_orbit_eV": 3.92}, "structure": {"cell": {"a": 7.388, "b": 12.788, "c": 7.378, "beta": 109.54}, "sites": [["Na", "4i", 0.2645, 0, 0.7408], ["Na", "8j", 0.2382, 0.3241, 0.7429], ["At", "2a", 0, 0, 0], ["Br", "2d", 0, 0.5, 0.5], ["Br", "4g", 0, 0.3335, 0], ["Br", "4h", 0, 0.165, 0.5]], "relaxed_in": "r²SCAN+rVV10", "starting_structure": "a guess, made by putting other elements into another crystal's structure, with its cell estimated from like compounds, by learned potentials and a fit to DFT's volumes"}, "ground_state": {"method": "r²SCAN+rVV10", "program": "dft", "energy_above_hull_meV_per_atom": 16, "band_gap_eV": 4.15, "band_gap_with_spin_orbit_eV": 3.57, "magnetic_order": "none"}, "notes_on_the_results": {"notes": ["The valence bands are as high at the zone-boundary point k = (0, 1, 0), to within 0.01 eV."]}, "run_times": {"this_property": ["HSE06 single point with band energies, 2 runs (12 atoms): 7 s (18 k-points, bands at 1 k-point) and 13 s (3×3×3 k-mesh, bands at 5 k-points) on 16 vCPUs (AMD EPYC).", "HSE06+SOC single point with band energies (12 atoms, 18 k-points, bands at 1 k-point): 9.2 min on 16 vCPUs (Intel Xeon).", "Together these used 2.5 vCPU-hours."]}}